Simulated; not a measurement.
{"formula": "KMgF3", "space_group": "Pm-3m", "property": "relaxed structure and ground state", "method": {"name": "rVV10", "program": "VASP 6.6.1", "in_general": "The crystal is relaxed with density functional theory in VASP, a plane-wave PAW code, using rVV10, a nonlocal van der Waals functional, with spin. DFT starts from a learned potential's guess (PET-MAD or PET-OMat) where that lies near the starting structure, and from the starting structure too where the guess goes far. A few collinear magnetic orders are tried wherever a moment survives, and the relaxation keeps the starting symmetry unless such an order lowers it. All this is at 0 K, for perfectly ordered crystals, without zero-point energy, spin–orbit coupling or a Hubbard U. VASP gives the energies, forces and stresses, and our own optimiser moves the atoms and the cell, with the stress corrected for the finite cutoff."}, "values": {"volume_Å3_per_atom": 12.93, "density_g_per_cm3": 3.09, "formation_energy_eV_per_atom": -3.478, "band_gap_eV": 6.9, "least_direct_gap_eV": 7.22, "magnetic_order": "none"}, "structure": {"cell": {"a": 4.014}, "sites": [["K", "1a", 0, 0, 0], ["Mg", "1b", 0.5, 0.5, 0.5], ["F", "3c", 0, 0.5, 0.5]], "relaxed_in": "rVV10", "starting_structure": "a measured one from the Crystallography Open Database", "before_relaxation": {"space_group": "Pm-3m", "cell": {"a": 3.99}, "sites": [["K", "1a", 0, 0, 0], ["Mg", "1b", 0.5, 0.5, 0.5], ["F", "3c", 0, 0.5, 0.5]]}}, "measured": ["Measured at an unlisted temperature: a = 3.990 Å (Chakhmouradian et al., Physics and Chemistry of Minerals, 2001; COD 9006966). The relaxed volume is 1.8% larger."], "notes_on_the_results": {"notes": ["Relaxed KMgF₃: space group Pm-3m, 5 atoms in the primitive cell, 12.93 Å³ per atom, 3.09 g/cm³", "Neighbours: K has 12 F at 2.84 Å [KF₁₂ cuboctahedron]. Mg has 6 F at 2.01 Å [MgF₆ octahedron]. F has 2 Mg at 2.01 Å (180° apart) and 4 K at 2.84 Å. The shortest K–Mg distance is 3.48 Å.", "Formation energy: −3.478 eV per atom, from bcc K (space group Im-3m), hcp Mg (space group P6_3/mmc) and F₂ molecules.", "Magnetism: no moments survive from a start with parallel spins.", "Band gap (rVV10): 6.90 eV, indirect, from R to Γ. The least direct gap is 7.22 eV, at Γ."]}, "run_times": {"this_calculation": ["VASP, rVV10 single point, 2 runs (5 atoms): 13 s (5×5×5 k-mesh, spin-polarised, light settings) and 19 s (500 k-points) on 16 vCPUs.", "The learned potential PET-OMat, finite-difference Hessian to precondition DFT's relaxation (5 atoms): 11 s on 4 vCPUs (Intel Xeon).", "VASP, rVV10 relaxation (5 atoms, 5×5×5 k-mesh, 3 steps): 28 s on 16 vCPUs (AMD EPYC).", "VASP, rVV10 single point with band energies (5 atoms, 128 k-points, bands at 49 k-points): 27 s on 16 vCPUs (AMD EPYC).", "Together these used 24 vCPU-minutes."]}}